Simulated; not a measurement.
{"formula": "KAsSe2", "space_group": "Cc", "property": "relaxed structure and ground state", "method": {"name": "PBE+D3", "program": "dft", "in_general": "The crystal is relaxed with density functional theory in a plane-wave PAW code, using PBE+D3, with spin. That is PBE, a GGA functional, with the D3(BJ) correction for dispersion forces. DFT starts from a learned potential's guess (PET-MAD or PET-OMat) where that lies near the starting structure, and from the starting structure too where the guess goes far. A few collinear magnetic orders are tried wherever a moment survives, and the relaxation keeps the starting symmetry unless such an order lowers it. All this is at 0 K, for perfectly ordered crystals, without zero-point energy, spin–orbit coupling or a Hubbard U.", "caveats": ["It is sometimes given in P1, a subgroup of this structure's Cc."]}, "structure": {"cell": {"a": 7.702, "b": 10.355, "c": 12.641, "beta": 108.63}, "sites": [["K", "4a", 0, 0.0245, 0], ["K", "4a", 0.0678, 0.2779, 0.7715], ["As", "4a", 0.0159, 0.4321, 0.4511], ["As", "4a", 0.0675, 0.3394, 0.1817], ["Se", "4a", 0.3059, 0.4899, 0.2093], ["Se", "4a", 0.3548, 0.2245, 0.0126], ["Se", "4a", 0.3404, 0.0464, 0.7483], ["Se", "4a", 0.3738, 0.1359, 0.483]], "relaxed_in": "PBE+D3", "starting_structure": "a calculated one from the Materials Project", "before_relaxation": {"space_group": "Cc", "cell": {"a": 7.836, "b": 10.796, "c": 12.763, "beta": 107.81}, "sites": [["K", "4a", 0, 0.014, 0], ["K", "4a", 0.0596, 0.2744, 0.7615], ["As", "4a", 0.0119, 0.4261, 0.4442], ["As", "4a", 0.0746, 0.3511, 0.1783], ["Se", "4a", 0.3071, 0.4932, 0.2112], ["Se", "4a", 0.3431, 0.2189, 0.0012], ["Se", "4a", 0.3488, 0.0459, 0.7471], ["Se", "4a", 0.3921, 0.1241, 0.4842]]}}, "values": {"volume_Å3_per_atom": 29.85, "density_g_per_cm3": 3.78, "formation_energy_eV_per_atom": -0.597, "band_gap_eV": 1.44, "least_direct_gap_eV": 1.52, "magnetic_order": "none"}, "measured": ["Measured at an unlisted temperature: a = 7.750 Å, b = 10.576 Å, c = 12.627 Å and β = 107.87° (Sheldrick and Häusler, Zeitschrift für anorganische und allgemeine Chemie 561, 139, 1988; COD 1540955). The relaxed volume is 3.0% smaller. In the measured cell, the relaxed fractional coordinates put every atom within 0.12 Å of its measured place."], "notes_on_the_results": {"notes": ["Relaxed KAsSe₂: space group Cc, 16 atoms in the primitive cell, 29.85 Å³ per atom, 3.78 g/cm³", "Neighbours: K1 has 7 Se at 3.32 to 3.64 Å and 2 As at 3.61 and 3.93 Å [1 more As at 4.24 Å]. K2 has 7 Se at 3.16 to 3.57 Å and 2 As at 3.85 and 3.86 Å [2 more As at 4.10 to 4.12 Å]. As1 has 3 Se (1 at 2.32, 1 at 2.47 and 1 at 2.50 Å) and 1 K at 3.61 Å. As2 has 3 Se (1 at 2.35, 1 at 2.47 and 1 at 2.49 Å) and 2 K at 3.85 and 3.93 Å. Se1 and Se2 have 1 As at 2.32 to 2.35 Å and 4 K at 3.16 to 3.50 Å. Se3 and Se4 have 2 As at 2.47 to 2.50 Å (96° apart) and 3 K at 3.25 to 3.64 Å.", "Formation energy: −0.597 eV per atom, from bcc K (space group Im-3m), grey As (space group R-3m) and trigonal Se (space group P3_121).", "Magnetism: no moments survive from a start with parallel spins.", "Band gap (PBE+D3): 1.44 eV, indirect, from a point near k = (0, 0.29, 0) to a point near k = (0.05, 1, −0.24). The least direct gap is 1.52 eV, at a point near k = (0.04, 1, −0.22). Here k is in the reciprocal axes of the conventional cell."]}, "run_times": {"this_calculation": ["The learned potential PET-MAD, first guess at the structure, which DFT may not use (16 atoms): 12 s on 4 vCPUs (Intel Xeon).", "PBE+D3 single point, 2 runs (16 atoms): 31 s (24 k-points, spin-polarised) and 38 s (75 k-points) on 4 vCPUs (Intel Xeon).", "PBE+D3 relaxation (16 atoms, 24 k-points, 9 steps): 51 s on 4 vCPUs (Intel Xeon).", "PBE+D3 single point with band energies, 2 runs (16 atoms, 24 k-points): 10 s (bands at 44 k-points) and 16 s (bands at 80 k-points) on 16 vCPUs (AMD EPYC).", "PBE+D3 single point with band energies (16 atoms, 24 k-points, bands at 20 k-points): 21 s on 4 vCPUs (AMD EPYC).", "s-dftd3, D3 dispersion energies at several volumes (16 atoms): 1 s on 4 vCPUs (AMD EPYC).", "Together these used 17 vCPU-minutes."]}}